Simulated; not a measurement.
{"formula": "Co2As2O7", "space_group": "C2/m", "property": "phonon spectrum", "method": {"name": "harmonic phonons by finite displacements in r²SCAN+U", "program": "Our DFT code for the forces and phonopy 4.13 for the interpolation, with our own scripts for the force constants and sums", "known_error": "In our tests of r²SCAN, 11 of 136 crystals with a measured structure had an imaginary mode, and in 7 crystals whose lowest mode was at 20i to 73i cm⁻¹, VASP's lay within 9 cm⁻¹ of it."}, "notes": ["Those differ slightly, which adds to the error of any difference between the runs, and can by itself fail a check.", "The force constants are from frozen waves at 6 distinct wavevectors, on a superlattice that is at least 9 Å across.", "The LO–TO splitting is from Born charges and ε∞ found by perturbation theory in our DFT code with PBEsol+U, on the crystal as relaxed in PBEsol+U, with a U of 3.32 eV on Co, so the longitudinal modes and the highest frequency are less sure than the rest.", "The optical frequencies at Γ are without the shift of the longitudinal modes.", "The zone's boundary is listed only where a wave doubles the cell.", "The dispersion's lines are in the reciprocal axes of the conventional cell, and run from Γ up to the wave that doubles the primitive cell. A point with * is interpolated, which is least sure for the lowest branches, and can make a real mode imaginary. At ζ = 0 the longitudinal modes have their shift for that direction. On a superlattice under 10 Å across, a low mode with * can be off by half or more, as one was in our test of HfVGe.", "A negative frequency is an imaginary one.", "Wavevectors q are in the reciprocal axes of the conventional cell. After ≡ comes the shortest equivalent one.", "The remaining notes are on the crystal's structure and ground state.", "A real form can lie above another if it is made at high pressure or temperature. DFT can also misrank two forms, as r²SCAN puts rutile above anatase, and hcp Co above bcc.", "In our tests on oxides, the gap in r²SCAN with a U missed measured ones by 0.5 eV on average, and was about as often too wide as too narrow.", "r²SCAN+U can choose the wrong magnetic order, or give one to a crystal that really has none."], "caution": "Some of these results are doubtful; see the notes after them.", "values": {"has_imaginary_modes": null, "most_imaginary_frequency_cm-1": null, "most_imaginary_at": null, "highest_frequency_cm-1": null, "optical_frequencies_at_gamma_cm-1": null, "highest_longitudinal_frequency_at_gamma_cm-1": null, "frequencies_at_zone_boundary_cm-1": null, "dispersion_cm-1": null, "density_of_states": null, "mean_frequency_cm-1": null, "zero_point_energy_meV_per_atom": null, "vibrational_entropy_J_per_K_mol_atoms": null, "isochoric_heat_capacity_J_per_K_mol_atoms": null}, "structure": {"cell": {"a": 6.603, "b": 8.509, "c": 4.791, "beta": 102.37}, "sites": [["Co", "4g", 0, 0.3079, 0], ["As", "4i", 0.235, 0, 0.4045], ["O", "2c", 0, 0, 0.5], ["O", "4i", 0.399, 0, 0.726], ["O", "8j", 0.2371, 0.1649, 0.2132]], "relaxed_in": "r²SCAN+U (U = 2.3 eV on Co)", "starting_structure": "a calculated one from the Materials Project"}, "ground_state": {"method": "r²SCAN+U", "program": "our DFT code", "energy_above_hull_meV_per_atom": 22, "magnetic_order": "antiferromagnetic"}, "notes_on_the_results": {"notes": ["There are imaginary modes at 6 of the 6 wavevectors that were calculated. The lowest calculated mode is 475i cm⁻¹ at the zone-boundary point q = (1, 0, 0) ≡ (0, 1, 0). It has 52% of its kinetic energy on O and 46% on Co. O moves furthest. So the crystal, as calculated, would distort at 0 K. But the noise in the force constants is put at 2.37 eV/Å², far above the usual. With a Hubbard U that can mean that the slightest shifts rearrange the electrons, so that the forces aren't proportional to them. The size of that frequency then means little.", "The sums over the modes don't count as values, since they need every mode to be real. With every imaginary mode, which is 11.6% of all, taken as a real one of the same size, the sums over the zone give a mean frequency of 391 cm⁻¹, a zero-point energy of 72.6 meV per atom, and at 298 K an entropy of 20.5 and a heat capacity of 18.3 J/(K·mol of atoms). The lowest gap in the spectrum runs from 530 to 752 cm⁻¹.", "With a Hubbard U, so large an imaginary mode, beside unusually noisy force constants, may mean that the electrons' calculated state is itself unstable, or nearly so, to an order of charges or orbitals that its cell or symmetry leaves out. It then doesn't show that the real crystal distorts. So none of its frequencies counts as a value.", "The forces are those of its calculated antiferromagnetic order at 0 K.", "The remaining notes are on the crystal's structure and ground state.", "Another structure of this formula, a measured one (COD 2104872) in space group P-1, lies 8 meV per atom below the crystal."]}, "run_times": {"this_property": ["Our DFT code, r²SCAN+U single point, 85 runs (spin-polarised): from 19 s (22 atoms, 64 k-points) to 8.7 min (44 atoms, 32 k-points) on 16 vCPUs (AMD EPYC), summing to 5.1 h.", "Our DFT code, r²SCAN+U single point, 5 runs (spin-polarised): from 5.7 min (22 atoms, 64 k-points) to 20 min (44 atoms, 32 k-points) on 16 vCPUs (AMD EPYC), summing to 60 min.", "Our DFT code, PBEsol+U single point, 4 runs (22 atoms, spin-polarised): from 10 s (24 k-points, light settings) to 21 s (45 k-points) on 4 vCPUs (AMD EPYC), summing to 58 s.", "Our DFT code, PBEsol+U single point (22 atoms, 144 k-points, spin-polarised): 14 s on 16 vCPUs (AMD EPYC).", "Our DFT code, PBEsol+U search for the lowest filling of the orbitals, 2 runs (22 atoms, 12 k-points, spin-polarised, light settings): 7 to 42 s each on 4 vCPUs (AMD EPYC).", "Our DFT code, PBEsol+U relaxation (22 atoms, 45 k-points, spin-polarised, 7 steps): 15 s on 16 vCPUs (AMD EPYC).", "Our DFT code, PBEsol+U single point with band energies, 2 runs (22 atoms, 144 k-points, spin-polarised): 27 s (bands at 28 k-points) and 33 s (bands at 90 k-points) on 16 vCPUs (AMD EPYC).", "Our DFT code, PBEsol+U DFPT permittivity and Born charges with their ground state (22 atoms, 75 k-points, 144-point k-mesh for the field's response in a reduced basis, spin-polarised): 5.8 min on 16 vCPUs (AMD EPYC).", "phonopy, phonon spectrum and thermal properties from given force constants (11 atoms): 4 s on 4 vCPUs (AMD EPYC).", "phonopy, phonon density of states from given force constants (11 atoms): 3 s on 4 vCPUs (AMD EPYC).", "phonopy, phonon dispersion from given force constants (11 atoms): 2 s on 4 vCPUs (AMD EPYC).", "Together these used 100 vCPU-hours."]}}